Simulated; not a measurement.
{"formula": "V2C", "space_group": "Pbcn", "property": "core-level shift in X-ray photoemission", "of": {"line": "V 2p", "reference": "vanadium, in space group 229"}, "method": {"name": "r²SCAN without spin–orbit coupling, with a core electron lifted to the Fermi level on one atom in a supercell of 48 atoms, and the valence electrons relaxed (ΔSCF). Our own script subtracts the reference crystal's result", "program": "VASP 6.6.1", "known_error": "In our tests on 43 lines of metals it missed the measured shifts by 0.3 eV on average, and Pd's and Pt's in intermetallics were about 0.6 too high."}, "notes": ["A positive shift is a higher binding energy than the reference's. The initial-state part is from the level's depth in the ground state, and the screening part is positive where the hole is screened less well than in the reference. Satellites, vibrations and surfaces are left out.", "The level's depth is from the crystal's own cell, and the screening part from two runs of the supercell with the same settings, with the hole and without. There the hole's atom is a species of its own, and the others may have softer PAW files.", "The reference was calculated at its measured structure.", "The remaining notes are on the crystal's structure and ground state.", "A real form can lie above another if it is made at high pressure or temperature. DFT can also misrank two forms, as r²SCAN puts rutile above anatase, and hcp Co above bcc."], "caution": "The crystal's structure or ground state is in some doubt; see the notes after the results.", "values": {"binding_energy_from_the_fermi_level_eV": 512.65, "binding_energy_shift_eV": 0.55, "initial_state_part_eV": 0.46, "screening_part_eV": 0.09, "counted_from": "the Fermi level", "reference_counted_from": "the Fermi level"}, "structure": {"cell": {"a": 4.511, "b": 5.738, "c": 5.002}, "sites": [["V", "8d", 0.2427, 0.1169, 0.0758], ["C", "4c", 0, 0.3746, 0.25]], "relaxed_in": "r²SCAN", "starting_structure": "a measured one from the Crystallography Open Database"}, "ground_state": {"method": "r²SCAN", "program": "our DFT code", "energy_above_hull_meV_per_atom": 9, "magnetic_order": "none"}, "notes_on_the_results": {"notes": ["The remaining notes are on the crystal's structure and ground state.", "The crystal lies 9 meV per atom above another structure of this formula, one built by analogy with a form of Nb₂C, in space group Pnma."]}, "run_times": {"this_property": ["VASP, r²SCAN ground state with its core levels, 2 runs: 14 s (1 atom, 25×25×25 k-mesh) and 3.9 min (12 atoms, 672 k-points) on 16 vCPUs (AMD EPYC).", "VASP, r²SCAN ΔSCF core-level binding energy from a ground state and a core-hole run, 2 runs: 2.9 min (27 atoms, 4×4×4 k-mesh) and 21 min (48 atoms, 45 k-points) on 16 vCPUs.", "Together these used 7.5 vCPU-hours.", "Its runs, timed or not, include those on its reference."]}}